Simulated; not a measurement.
{"formula": "C15H21N2P", "space_group": "P-1", "property": "Bader charges", "method": {"name": "r²SCAN+rVV10, with Bader's analysis of the density", "program": "our DFT code", "known_error": "In our tests on over 100 crystals, our DFT code's and VASP's mean charges of an element differed by 0.01 e in the median, and by about 0.3 e at most, in perchlorates, where our DFT code's match a calculation with all the electrons."}, "notes": ["Sites are numbered by element in the order of the structure's list, and are given only where an element's atoms differ by 0.05 e or more.", "A Bader charge is not an oxidation state: in a salt it's usually smaller, and in an alloy it also counts how the atoms share the space.", "Our own script averages the atoms' charges, and gives any maximum of the density on a bond between two like atoms of a non-metal or metalloid to those atoms.", "The remaining notes are on the crystal's structure and ground state.", "In a crystal of molecules, the gap in r²SCAN+rVV10 was typically 35 to 45% narrower than by G₀W₀ in our tests."], "values": {"mean_charges_e": {"C": -0.12, "H": 0.09, "P": 3.1, "N": -1.56}, "charges_of_unlike_sites_e": {"C1": -0.05, "C2": -0.05, "C3": -0.73, "C4": -0.06, "C5": -0.77, "C6": -0.07, "C7": -0.73, "C8": 0.48, "C9": -0.06, "C10": -0.07, "C11": 0.48, "C12": -0.06, "C13": -0.05, "C14": -0.06, "C15": -0.05, "H1": 0.05, "H2": 0.09, "H3": 0.04, "H4": 0.07, "H5": 0.08, "H6": 0.05, "H7": 0.05, "H8": 0.03, "H9": 0.06, "H10": 0.03, "H11": 0.07, "H12": 0.05, "H13": 0.01, "H14": 0.08, "H15": 0.47, "H16": 0.03, "H17": 0.05, "H18": 0.05, "H19": 0.03, "H20": 0.45, "H21": 0.04, "N1": -1.8, "N2": -1.32}, "mean_basin_volumes_Å3": {"C": 11.6, "H": 6.4, "P": 5.2, "N": 16.1}}, "structure": {"cell": {"a": 8.116, "b": 8.581, "c": 11.619, "alpha": 109.27, "beta": 93.78, "gamma": 107.49}, "sites": [["C", "2i", -0.0174, 0.201, 0.1869], ["C", "2i", 0.0025, 0.3154, 0.3084], ["C", "2i", 0.0323, 0.8974, 0.3259], ["C", "2i", 0.1077, 0.2363, 0.1147], ["C", "2i", 0.1184, 0.443, 0.8665], ["C", "2i", 0.1493, 0.4684, 0.3556], ["C", "2i", 0.2433, 0.3734, 0.6356], ["C", "2i", 0.2582, 0.3888, 0.1624], ["C", "2i", 0.2746, 0.5064, 0.2839], ["C", "2i", 0.3731, 0.0072, 0.6446], ["C", "2i", 0.3901, 0.1049, 0.7715], ["C", "2i", 0.453, 0.881, 0.6056], ["C", "2i", 0.4279, 0.0556, 0.1835], ["C", "2i", 0.4942, 0.0712, 0.8562], ["C", "2i", 0.4481, 0.1531, 0.3095], ["H", "2i", 0.0108, 1.0064, 0.3965], ["H", "2i", 0.0176, 0.4784, 0.825], ["H", "2i", 0.0967, 0.7147, 0.6366], ["H", "2i", 0.07, 0.3905, 0.9362], ["H", "2i", 0.0925, 0.9455, 0.2575], ["H", "2i", 0.1329, 0.9168, 0.8517], ["H", "2i", 0.1219, 0.8498, 0.3678], ["H", "2i", 0.0915, 0.1464, 0.0201], ["H", "2i", 0.1367, 0.4057, 0.5979], ["H", "2i", 0.1672, 0.5607, 0.4496], ["H", "2i", 0.2356, 0.5594, 0.9104], ["H", "2i", 0.2795, 0.2823, 0.5598], ["H", "2i", 0.2968, 0.0301, 0.5755], ["H", "2i", 0.3562, 0.4941, 0.68], ["H", "2i", 0.3568, 0.3477, 0.0009], ["H", "2i", 0.3872, 0.6271, 0.3202], ["H", "2i", 0.3502, 0.0793, 0.1158], ["H", "2i", 0.3857, 0.2515, 0.3398], ["H", "2i", 0.4378, 0.8098, 0.5069], ["H", "2i", 0.4771, 0.5413, 0.1221], ["H", "2i", 0.5101, 0.1456, 0.9545], ["P", "2i", 0.1727, 0.2795, 0.7498], ["N", "2i", 0.3142, 0.2309, 0.8196], ["N", "2i", 0.3866, 0.4183, 0.0942]], "relaxed_in": "r²SCAN+rVV10", "starting_structure": "a measured one from the Crystallography Open Database"}, "ground_state": {"method": "r²SCAN+rVV10", "program": "our DFT code", "energy_above_hull_meV_per_atom": 122, "magnetic_order": "none"}, "notes_on_the_results": {"notes": ["The basins leave out 4% of the cell, where the density is under 0.001 electrons per bohr³.", "The remaining notes are on the crystal's structure and ground state.", "Its volume ends 8% smaller than in the measured structure from which it began. The calculation leaves out thermal and zero-point expansion."]}, "run_times": {"this_property": ["Our DFT code, r²SCAN+rVV10 single point with Bader charges (78 atoms, 60 k-points): 51 s on 16 vCPUs (AMD EPYC)."]}}